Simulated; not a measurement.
{"formula": "TiRu", "space_group": "Pm-3m", "property": "relaxed structure and ground state", "method": {"name": "BEEF-vdW", "program": "VASP 6.6.1", "in_general": "The crystal is relaxed with density functional theory in VASP, a plane-wave PAW code, using BEEF-vdW, a nonlocal van der Waals functional that was trained on molecules, solids and surfaces, with spin. DFT starts from a learned potential's guess (PET-MAD or PET-OMat) where that lies near the starting structure, and from the starting structure too where the guess goes far. A few collinear magnetic orders are tried wherever a moment survives, and the relaxation keeps the starting symmetry unless such an order lowers it. All this is at 0 K, for perfectly ordered crystals, without zero-point energy, spin–orbit coupling or a Hubbard U. VASP gives the energies, forces and stresses, and our own optimiser moves the atoms and the cell, with the stress corrected for the finite cutoff."}, "values": {"volume_Å3_per_atom": 14.7, "density_g_per_cm3": 8.41, "formation_energy_eV_per_atom": -0.758, "band_gap_eV": 0.0, "magnetic_order": "none"}, "structure": {"cell": {"a": 3.087}, "sites": [["Ti", "1a", 0, 0, 0], ["Ru", "1b", 0.5, 0.5, 0.5]], "relaxed_in": "BEEF-vdW", "starting_structure": "a measured one from the Crystallography Open Database", "before_relaxation": {"space_group": "Pm-3m", "cell": {"a": 3.07}, "sites": [["Ti", "1a", 0, 0, 0], ["Ru", "1b", 0.5, 0.5, 0.5]]}}, "measured": ["Measured at an unlisted temperature: a = 3.070 Å (Russian Metallurgy, page 155, 1973; COD 1537946). The relaxed volume is 1.7% larger."], "notes_on_the_results": {"notes": ["Relaxed TiRu: space group Pm-3m, 2 atoms in the primitive cell, 14.70 Å³ per atom, 8.41 g/cm³", "Neighbours: Ti has 8 Ru at 2.67 Å and 6 Ti at 3.09 Å. Ru has 8 Ti at 2.67 Å and 6 Ru at 3.09 Å.", "Formation energy: −0.758 eV per atom, from hcp Ti (space group P6_3/mmc) and hcp Ru (space group P6_3/mmc).", "Magnetism: no moments. No lower state came from starting with parallel spins.", "Band gap (BEEF-vdW): none, so it is a metal. Its electrons could fill whole bands, but these overlap the next by at least 1.55 eV. The density of states at the Fermi level, averaged over about 0.1 eV, is 0.27 per eV per atom."]}, "run_times": {"this_calculation": ["VASP, BEEF-vdW single point, 3 runs (2 atoms, light settings): from 19 s (1,372 k-points) to 23 s (128 k-points, spin-polarised) on 16 vCPUs (AMD EPYC), summing to 62 s.", "The learned potential PET-OMat, finite-difference Hessian to precondition DFT's relaxation, 2 runs (2 atoms): 11 to 14 s each on 4 vCPUs (AMD EPYC).", "VASP, BEEF-vdW relaxation, 2 runs (2 atoms, 3 steps): 55 s (3,456 k-points) and 58 s (1,458 k-points) on 16 vCPUs (AMD EPYC).", "VASP, BEEF-vdW single point with band energies (2 atoms, 1,458 k-points, bands at 140 k-points): 23 s on 16 vCPUs (Intel Xeon).", "Together these used 54 vCPU-minutes."]}}